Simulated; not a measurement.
{"formula": "Ca3Ti2O7", "space_group": "Cmcm", "property": "elastic stiffness", "method": {"name": "r²SCAN, from the stresses under small strains with the atoms relaxed, at 0 K", "program": "dft", "known_error": "In our tests of r²SCAN on semiconductors and insulators without moments, the bulk modulus was typically 6% from the measured one (167 crystals), and the shear modulus 4%, mostly too high (57)."}, "notes": ["The remaining notes are on the crystal's structure and ground state.", "The gap in r²SCAN is typically 20 to 30% too narrow, by our tests."], "caution": "Some of these results are doubtful; see the notes after them.", "structure": {"cell": {"a": 19.218, "b": 5.489, "c": 5.41}, "sites": [["Ca", "4c", 0, 0.2415, 0.25], ["Ca", "8g", 0.1864, 0.2354, 0.25], ["Ti", "8g", 0.1002, 0.7469, 0.25], ["O", "4c", 0, 0.6717, 0.25], ["O", "8e", 0.0839, 0, 0], ["O", "8e", 0.3858, 0, 0], ["O", "8g", 0.1986, 0.8175, 0.25]], "relaxed_in": "r²SCAN", "starting_structure": "a calculated one from the Open Quantum Materials Database"}, "values": {"bulk_modulus_GPa": null, "shear_modulus_GPa": null, "young_modulus_GPa": null, "poisson_ratio": null, "elastically_stable": null, "elastic_constants_GPa": null, "density_g_per_cm3": 3.82}, "measured": ["Measured on Ca3Ti2O7 (Cmc21): density 3.75 g/cm³ (annealed at 1200 C)."], "ground_state": {"method": "r²SCAN", "program": "dft", "energy_above_hull_meV_per_atom": 20, "magnetic_order": "none"}, "notes_on_the_results": {"notes": ["A strain of about 1% moves atoms by up to 0.27 Å, and that cell ends about 4 meV per atom below the relaxed crystal. So the crystal is unstable, or only a small barrier keeps it from a lower structure, and there are no reliable elastic constants. Atoms of the site O2, counting that element's sites in the structure's order, move furthest, one of them roughly along [011], under the strain ε₂ = −1%, ε₅ = +1.5% (x along a and y in the plane of a and b).", "A linear fit to the stresses all the same gives, in GPa, C₁₁ = 272, C₁₂ = 128, C₁₃ = 94.8, C₂₂ = 276, C₂₃ = 91.2, C₃₃ = 278, C₄₄ = 66.3, C₅₅ = 1.6, C₆₆ = 87.2 (atoms relaxed under strains of about 1%, x along a and y in the plane of a and b). Hill's mean of those gives a bulk modulus of 161 GPa and a shear modulus of 36.4 GPa. These numbers may be far off, and don't count as results.", "That fit includes the lower structure's stress, so its numbers aren't this crystal's.", "The remaining notes are on the crystal's structure and ground state.", "Another structure of this formula, one from the Materials Project in space group Cmc2_1, lies 9 meV per atom below the crystal."]}, "run_times": {"this_property": ["r²SCAN relaxation in a fixed cell for the elastic constants, 6 runs (24 atoms, 64 k-points): from 19 s (6 steps) to 27 s (8 steps) on 16 vCPUs (AMD EPYC), summing to 2.2 min."]}}